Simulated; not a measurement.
{"step": "CH3NCH* → CH3N* + CH*", "face": "Co(0001)", "about": "Part of a network of reactions for the thermal atomic layer deposition of Co on itself. The slab was cut from the crystal at rev-vdW-DF2's lattice (a = 2.478, c = 4.003 Å), and is 6.0 Å thick, with its lowest 50% of atoms held. It's a magnet in rev-vdW-DF2, with up to 1.7 μB on an atom, and the learned potentials that proposed its structures take no spin. In rev-vdW-DF2's tests of this slab with Cl, CO and an adatom, a finer k-mesh than the energies' moved an energy of adsorption by up to 0.02 eV (1.2%), a wider cell (where the site was the same) by 0.01 eV (0.7%), and more held layers by 0.02 eV (0.9%), where the percentages are of those energies' mean size. r²SCAN+rVV10 makes the clean slab a stronger magnet than rev-vdW-DF2 does (1.80 μB an atom against 1.67), and can stand apart on it: counted from CH₄ and H₂, it puts a C atom 0.67 eV higher, against at most 0.13 on the pure metals without spin.", "method": "Plane-wave PAW DFT in our DFT code. rev-vdW-DF2 made the structures and vibrations, from starts that learned potentials proposed, and r²SCAN+rVV10, optB88-vdW and RPBE are single points on those structures. optB88-vdW is close kin to rev-vdW-DF2, so their agreement shows little, and RPBE has no dispersion, so it binds large fragments too weakly. A star marks what is adsorbed. Each fragment is alone in its cell on a clean face, where a film that grows is crowded and rough. Energies are electronic, with no zero-point energy unless they say so. The slab is Co64, with its lowest 32 atoms held, in a cell of 0.85 nm² by 22.5 Å, with a dipole correction. Its k-mesh is 2×2 shifted for structures and 3×3 shifted for energies, which are extrapolated from a Gaussian smearing of 0.2 eV. Each energy had a search for lower electronic states. rev-vdW-DF2's also tested for a magnet, and the other methods have spin only where it found one. Wavenumbers are with the slab held still, so by the reduced mass the stretch of a bond to one of its atoms is too low, by up to about half where that atom is much the lighter. Reactants and products are each at their lowest found, and apart, from runs that aren't among those timed here. Atoms count as bonded within 1.22 times the sum of their covalent radii plus 0.1 Å, and hollows of different stacking aren't told apart.", "search": "The learned potential PET-MAD began 18 scans and 40 guesses with the bonds half made, and refined the lowest, which it also tried at 24 other places. Another learned potential climbed from 32 copies of the lowest tops. DFT tried 2 of the lowest paths, and a lower one may exist. Moves between sites and conformers are taken to be faster than the step. One calculator jumped between all these structures, which is the likely cause of any warning on its trajectory's energy.", "known_errors": ["Against 15 barriers of small molecules on Ru, Rh, Ir and NiAl, derived from measurements (three are those of functionals that match molecular beams, one of them RPBE), the mean absolute error was 0.41 eV (46% of the mean size) in rev-vdW-DF2, 0.50 (55%) in r²SCAN+rVV10, 0.35 (39%) in optB88-vdW and 0.16 (18%) in RPBE. On average rev-vdW-DF2 put the 7 from the gas 0.56 eV (77%) too low, the 5 splittings on the surface 0.29 eV (31%) too low and the 3 recombinations 0.28 eV (22%) too high. In rev-vdW-DF2, 29 differences between them of over 0.2 eV (0.87 on average) were 58% off, and 86% had the right sign. So rev-vdW-DF2 missed our pass mark (0.2 eV and 25%, with differences under 50% off and 85% right in sign). RPBE met it. Trends between faces are barely tested. No measured case had a halogen, a precursor or a large ligand, or was on Mo or a silicide.", "A random 162 steps were searched again on PET-MAD alone, about three times as hard and from another seed. In rev-vdW-DF2 its top was over 0.1 eV lower (about 14% of a typical barrier) in 24, and that much higher in 11. Only 10 of the lower ones were converged saddles that lead to the products, and those were at most 0.5 eV lower.", "As a test of the program alone, VASP made r²SCAN+rVV10 single points on the same structures for 1099 steps of smaller fragments without spin. Its barriers differed from our DFT code's by a mean 0.004 eV (0.6% of their mean size), and by at most 0.03."], "outcome": "The top is a saddle that was converged on DFT's forces, with a negative curvature along its mode. DFT relaxations from its two sides gave the structures before and after it. Those could stop at 0.05 eV/Å, so either may be a shelf and no true minimum.", "top_above_the_reactants_eV": {"rev-vdW-DF2": 0.9, "r²SCAN+rVV10": 1.06, "optB88-vdW": 0.93, "RPBE": 1.03, "range": "0.16 eV, 16% of their mean size (0.16 eV without RPBE)"}, "reaction_energy_eV": {"rev-vdW-DF2": -0.42, "r²SCAN+rVV10": -0.02, "optB88-vdW": -0.42, "RPBE": -0.27, "range": "0.40 eV, 142% of their mean size (0.40 eV without RPBE)", "signs": "too near zero to tell"}, "rates": {"about": "By transition-state theory, at kT/h over the highest in free energy of the top and the two sides, with no tunnelling, diffusion or count of equivalent paths. Where two fragments meet, a constant is per site, and is to be multiplied by both coverages. The adsorbate's atoms vibrate harmonically on a rigid slab, with imaginary modes and those under 50 cm⁻¹ raised to that, which understates the entropy of what is loosely bound.", "°C": [200, 300, 400], "forward": {"rev-vdW-DF2_zero_point_change_to_the_top_eV": -0.08, "rev-vdW-DF2_prefactor_over_the_top_at_300_°C_per_s": "7.0e+12", "log10_rate_constant_per_s": {"rev-vdW-DF2": [4.0, 5.6, 6.7], "r²SCAN+rVV10": [2.3, 4.2, 5.6], "optB88-vdW": [3.7, 5.4, 6.5], "RPBE": [2.6, 4.5, 5.8], "range": [1.7, 1.4, 1.1], "range_without_RPBE": [1.7, 1.4, 1.1]}}, "backward": {"rev-vdW-DF2_zero_point_change_to_the_top_eV": -0.01, "rev-vdW-DF2_prefactor_over_the_top_at_300_°C_per_s": "8.7e+12", "log10_rate_constant_per_s": {"rev-vdW-DF2": [-1.0, 1.4, 3.2], "r²SCAN+rVV10": [1.5, 3.5, 4.9], "optB88-vdW": [-1.3, 1.2, 2.9], "RPBE": [-0.9, 1.6, 3.3], "range": [2.8, 2.3, 2.0], "range_without_RPBE": [2.8, 2.3, 2.0]}}}, "in_rev-vdW-DF2": {"apart": {"CH3NCH*": "C to 2 Co; N to 2 Co", "CH3N*": "N to 3 Co", "CH*": "C to 3 Co"}, "along_the_path": {"before": {"eV_against_the_top_on_the_structures_mesh": -0.83, "parting_C1–N3_Å": 1.37, "bonded": "C to 3 Co; N to 3 Co"}, "top": {"eV_against_the_top_on_the_structures_mesh": 0.0, "parting_C1–N3_Å": 1.93, "bonded": "C to 3 Co; N to 3 Co"}, "after": {"eV_against_the_top_on_the_structures_mesh": -0.07, "parting_C1–N3_Å": 2.23, "bonded": "C to 3 Co; N to 3 Co"}}, "at_the_top": {"bonds_to_the_slab_Å": {"C1–Co(s)": [1.81, 1.93, 1.95], "N3–Co(s)": [1.85, 1.95, 1.96]}, "own_bonds_Å": {"C1–H2": 1.1, "N3–C4": 1.46, "C4–H5": 1.1, "C4–H6": 1.1, "C4–H7": 1.1}, "bader_charge_e": -0.9, "bader_charges_e": {"C1": -0.43, "H2": 0.07, "N3": -0.95, "C4": 0.34, "H5": 0.01, "H6": 0.03, "H7": 0.03}, "work_function_eV": {"clean": 5.21, "with_it": 4.49}, "d_band_centre_of_the_bonded_atoms_when_clean_eV": -1.39, "moment_of_the_cell_μB": {"clean": 106.89, "with_it": 104.46}, "largest_move_of_a_slab_atom_Å": 0.21, "wavenumbers_cm-1": "194i 95 122 216 262 324 343 440 634 695 929 1031 1068 1074 1385 1415 1422 2914 2977 2998 3012", "structure_Å": "C1 0.00 0.00 1.27; H2 0.00 0.17 2.36; N3 0.03 -1.93 1.35; C4 0.03 -2.32 2.76; H5 -0.02 -1.44 3.43; H6 0.95 -2.88 2.99; H7 -0.84 -2.96 2.97; Co(s) -1.26 -1.01 0.20; Co(s) 0.02 1.25 -0.03; Co(s) 1.29 -0.99 0.20; Co(s) 0.03 -3.18 0.00"}}, "run_times": ["a search for a fragment's poses with the learned potential PET-MAD (71 atoms): 456 s on 16 vCPUs (AMD EPYC).", "a search for a step's saddles with the learned potential PET-MAD (71 atoms): 418 s on 16 vCPUs (AMD EPYC).", "rev-vdW-DF2 search for a saddle and its ends in our DFT code, with the learned potential PET-MAD choosing the steps (71 atoms): 2,316 s on 16 vCPUs (Intel Xeon).", "rev-vdW-DF2 relaxation of a slab in our DFT code (64 atoms): 82 s on 16 vCPUs (Intel Xeon).", "rev-vdW-DF2 single point on a slab in our DFT code, with a search for lower electronic states, 3 runs (64 to 71 atoms): 138 to 294 s each on 16 vCPUs (AMD EPYC, Intel Xeon).", "r²SCAN+rVV10 single point on a slab in our DFT code, with a search for lower electronic states, 2 runs (64 to 71 atoms): 241 to 712 s each on 16 vCPUs (AMD EPYC, Intel Xeon).", "optB88-vdW single point on a slab in our DFT code, with a search for lower electronic states, 2 runs (64 to 71 atoms): 277 to 378 s each on 16 vCPUs (Intel Xeon).", "RPBE single point on a slab in our DFT code, with a search for lower electronic states, 2 runs (64 to 71 atoms): 124 to 128 s each on 16 vCPUs (AMD EPYC).", "searches for saddles and their ends with a learned potential, and not DFT (71 atoms): 16 s on one shared H100.", "rev-vdW-DF2 force constants of an adsorbate by finite differences in our DFT code, 2 runs (71 atoms): 574 to 628 s each on 16 vCPUs (AMD EPYC)."]}